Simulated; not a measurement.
{"formula": "Rb4IrO5", "space_group": "I4", "property": "Mössbauer parameters", "of": {"nucleus": "193Ir"}, "method": {"name": "r²SCAN", "program": "dft", "known_error": "These runs use the DFT code's usual PAW data, as the ground state did."}, "notes": ["The hyperfine field rests on the calculated magnetic order, leaves out its orbital and dipolar parts, which can be as large, and isn't given as a value. It has hardly been tested at this nucleus, and may be several times off.", "Spin–orbit coupling is left out, which can move the gradients at and beside Ir. In our tests it moved some heavy elements' by next to nothing, and Bi's in Bi₂Se₃ by over half.", "The gradients are those of the magnetic state, whose order, uneven filling of the orbitals or slight distortion can give a site a gradient or an asymmetry that the structure's symmetry forbids.", "The gradient at Ir depends on how its open d shell is filled, which spin–orbit coupling, left out here, can change. In our tests on four salts of Fe with nearly degenerate d orbitals, the splittings were mostly 1.6 to 3 times too large.", "The remaining notes are on the crystal's structure and ground state.", "With spin–orbit coupling a gap in r²SCAN is usually too narrow, so it needn't be nearer the real one than the gap without.", "The magnetic orders were compared without spin–orbit coupling, which is strong on Ir, and can change which is lowest.", "r²SCAN can choose the wrong magnetic order, or give one to a crystal that really has none."], "caution": "The crystal's structure or ground state is in some doubt; see the notes after the results.", "structure": {"cell": {"a": 8.4, "c": 5.642}, "sites": [["Rb", "8c", 0.0986, 0.2991, 0], ["Ir", "2a", 0, 0, 0.457], ["O", "2a", 0, 0, 0.1297], ["O", "8c", 0.0717, 0.2147, 0.5066]], "relaxed_in": "r²SCAN", "starting_structure": "a calculated one from the Alexandria database"}, "values": {"sites": {"Ir": {"isomer_shift_mm_per_s": 0.87, "quadrupole_splitting_mm_per_s": 9.15, "Vzz_1e21_V_per_m2": 59.3, "asymmetry": 0, "Vzz_axis": "along c (towards a neighbouring O)", "contact_hyperfine_field_T": null}}}, "ground_state": {"method": "r²SCAN", "program": "dft", "energy_above_hull_meV_per_atom": 26, "magnetic_order": "antiferromagnetic"}, "notes_on_the_results": {"notes": ["The parameters are for atoms at rest. Velocities are for the γ ray of 73 keV. The splitting has the sign of eQVzz, for the ground level's tabulated quadrupole moment Q of +751 mb (Stone, IAEA, INDC(NDS)-0833, 2021).", "At Ir the calculation gives a contact hyperfine field of size 102.5 T.", "By Löwdin's projections in the DFT code, Ir's d orbitals hold 6.65 electrons, and dxy + dx²−y² − (dxz + dyz)/2 − dz² is −0.05, with z along the axis of Vzz. These counts move charge from anions to cations, so they compare only between sites with like neighbours, and to about 0.03 electron. A positive imbalance makes Vzz more positive, but uneven p orbitals, which aren't counted, often outweigh it.", "The isomer shift is against Ir metal, from the density at the nucleus by a straight line that is fitted to the measured shifts of 7 sites. So few sites make the known error itself unsure, and five of them are complex ions, which we calculated in salts of our own choice.", "The remaining notes are on the crystal's structure and ground state.", "Without a U, the gap in r²SCAN of a compound with moments on an open d shell can be several times too narrow."]}, "run_times": {"this_property": ["r²SCAN single point with electric field gradients (20 atoms, 128 k-points, spin-polarised): 2.1 min on 4 vCPUs (Intel Xeon).", "r²SCAN single point (20 atoms, 128 k-points, spin-polarised): 43 s on 16 vCPUs (Intel Xeon).", "Together these used 20 vCPU-minutes."]}}